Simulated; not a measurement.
{"formula": "CdZnTe2", "space_group": "I-42d", "property": "lattice thermal conductivity", "of": {"temperature_K": 300}, "method": {"name": "the phonons' Boltzmann equation with three-phonon, four-phonon and isotope scattering, and wave-like tunnelling between branches, on forces from r²SCAN+rVV10", "program": "Our DFT code, phono3py 4.13 and FourPhonon 1.3, with our own scripts for the force constants", "known_error": "In our test of r²SCAN near 300 K on 44 crystals that are bonded in three dimensions, it lay typically 13% above single crystals' measured values and 50% above polycrystals', and one in ten was off by a factor of 2."}, "notes": ["Cd and Zn are ordered here on sites with like surroundings, over which a real sample may mix them at random. The conductivity is the ordered model's. Scattering by disorder is left out, so the disordered alloy's may be several times lower, above all where it mixes unlike masses.", "The conductivity is a mean over directions, for the perfect lattice as it is at 0 K, whether or not that survives to this temperature.", "The force constants were fitted to the forces in 140 randomly displaced supercells, with Born charges found by perturbation theory in our DFT code with r²SCAN.", "The strongest bonds set the cubic forces' share, which says little of a loosely held atom.", "The carriers' medians are weighted by the heat that each mode carries, and that of the free path needn't be the product of the other two. These medians follow whichever modes still carry the heat, so more scattering can raise them.", "Branches are counted from the lowest at each wavevector.", "The phonons' mesh has 1,210 wavevectors, and a listed mode's share of the heat is that of all its equivalent wavevectors together. The modes nearest Γ also stand for the longer waves that the mesh misses, so their shares, and those of the lowest frequencies, depend on the mesh. The four-phonon rates are sampled at random, so the lifetime and share of a mode that is scattered mostly that way can be far off.", "Tunnelling between branches is in the conductivity, and is left out of the shares of the heat and of the medians. Tunnelling isn't calculated again for any figure in grains, with one isotope or without four-phonon scattering.", "The grains' walls are taken to scatter every phonon.", "Wavevectors q are in the reciprocal axes of the conventional cell.", "The values leave out spin–orbit coupling.", "The remaining notes are on the crystal's structure and ground state.", "Only estimates put some other structures of this formula higher, so one may still be lower. They rest partly on a stored DFT result in VASP's r²SCAN+rVV10, shifted by a fit to the scale of our DFT code's r²SCAN+rVV10, and partly on a structure that a learned potential relaxed, and DFT didn't.", "The gap in r²SCAN+rVV10 is typically 20 to 30% too narrow, by our tests.", "With spin–orbit coupling a gap in r²SCAN+rVV10 is usually too narrow, so it needn't be nearer the real one than the gap without."], "structure": {"cell": {"a": 6.321, "c": 12.476}, "sites": [["Cd", "4a", 0, 0, 0], ["Zn", "4b", 0, 0, 0.5], ["Te", "8d", 0.2745, 0.25, 0.125]], "relaxed_in": "r²SCAN+rVV10", "starting_structure": "a calculated one from the Materials Project"}, "values": {"conductivity_W_per_m_K": 5.3, "conductivity_by_axis_W_per_m_K": {"a": 5.5, "b": 5.5, "c": 5.0}, "isotopically_pure_conductivity_W_per_m_K": 5.4, "conductivity_in_100_nm_grains_W_per_m_K": 2.4, "lattice_thermal_diffusivity_mm2_per_s": 4.1, "isochoric_heat_capacity_MJ_per_m3_K": 1.29, "heat_carriers": {"median_free_path_nm": 170, "median_speed_km_per_s": 1.8, "median_lifetime_ps": 82, "percent_of_heat_capacity_that_carries_half_the_heat": 0.66}, "frequency_below_which_heat_is_carried_cm-1": {"50%": 25, "90%": 68}, "percent_of_heat_by_frequency_cm-1": {"0 to 10": 9, "10 to 20": 31, "20 to 30": 23, "30 to 40": 14, "40 to 50": 6, "50 to 60": 5, "60 to 70": 3, "70 to 80": 3, "80 to 90": 2, "90 to 100": 1, "over 100": 4}, "percent_of_heat_by_branch": {"1": 29, "2": 27, "3": 20, "4": 2, "5": 3, "6": 3, "7 to 24": 16}, "modes_that_carry_the_most_heat": [{"branch": 3, "at": "q = (1/11, 0, 0)", "equivalent_wavevectors": 4, "frequency_cm-1": 16, "speed_km_per_s": 3.3, "lifetime_ps": 280, "percent_of_heat": 5.7}, {"branch": 1, "at": "q = (1/11, 0, 0)", "equivalent_wavevectors": 4, "frequency_cm-1": 9, "speed_km_per_s": 1.9, "lifetime_ps": 510, "percent_of_heat": 3.3}, {"branch": 3, "at": "q = (1/11, 0, 1/5)", "equivalent_wavevectors": 8, "frequency_cm-1": 26, "speed_km_per_s": 3.4, "lifetime_ps": 80, "percent_of_heat": 3.2}, {"branch": 2, "at": "q = (1/11, 0, 1/5)", "equivalent_wavevectors": 8, "frequency_cm-1": 15, "speed_km_per_s": 2.0, "lifetime_ps": 220, "percent_of_heat": 3.1}, {"branch": 3, "at": "q = (0, 0, 1/5)", "equivalent_wavevectors": 2, "frequency_cm-1": 17, "speed_km_per_s": 3.2, "lifetime_ps": 280, "percent_of_heat": 3.1}, {"branch": 2, "at": "q = (1/11, 0, 0)", "equivalent_wavevectors": 4, "frequency_cm-1": 10, "speed_km_per_s": 2.0, "lifetime_ps": 420, "percent_of_heat": 3.0}, {"branch": 3, "at": "q = (1/11, 1/11, 0)", "equivalent_wavevectors": 4, "frequency_cm-1": 24, "speed_km_per_s": 3.5, "lifetime_ps": 150, "percent_of_heat": 2.8}, {"branch": 1, "at": "q = (2/11, 1/11, 1/5)", "equivalent_wavevectors": 16, "frequency_cm-1": 19, "speed_km_per_s": 1.7, "lifetime_ps": 140, "percent_of_heat": 2.0}], "heat_capacity_weighted_anharmonic_linewidth_percent_of_frequency": 1.5, "cubic_forces_at_classical_thermal_displacements_percent_of_harmonic": 23, "four_phonon_percent_of_heat_carrying_phonons_scattering": 22, "tunnelling_percent_of_conductivity": 2}, "measured": ["Measured on Cd0.5Zn0.5Te (alloy, F-43m): thermal conductivity 2.473 W/(m K) (295 K, photopyroelectric diffusivity and effusivity)."], "ground_state": {"method": "r²SCAN+rVV10", "program": "our DFT code", "energy_above_hull_meV_per_atom": 4, "magnetic_order": "none"}, "notes_on_the_results": {"notes": ["The conductivity would be 32% higher without four-phonon scattering, and 1% lower in the relaxation-time approximation.", "Our own correction for the longest sound waves, which phono3py's mesh samples poorly, gives 14% of the conductivity.", "A separate calculation of its harmonic spectrum, by frozen waves, found no imaginary mode at its own wavevectors."]}, "run_times": {"this_property": ["Drawing of randomly displaced supercells: 1 s on 4 vCPUs (AMD EPYC).", "Our DFT code, r²SCAN+rVV10 single point, 128 runs: from 6 s (24 atoms, 12 k-points) to 24 s (40 atoms, 16 k-points) on 16 vCPUs (AMD EPYC), summing to 27 min.", "Our DFT code, r²SCAN+rVV10 single point, 16 runs (24 atoms, 9 k-points): 18 to 26 s each on 4 vCPUs (AMD EPYC), summing to 5.8 min.", "Our DFT code, r²SCAN DFPT permittivity and Born charges with their ground state (8 atoms, 5×5×5 k-mesh, 7×7×7 k-mesh for the density and further k-points of its own for the field's response): 55 s on 16 vCPUs (AMD EPYC).", "phono3py and FourPhonon, phonon Boltzmann transport with three-phonon scattering and randomly sampled four-phonon processes, after a fit of force constants to given forces (8 atoms, 1,210 three-phonon q-points): 2.7 min on 16 vCPUs (Intel Xeon).", "Together these used 8.7 vCPU-hours."]}}